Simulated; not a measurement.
{"material": "amorphous Al₅₈Hf₄₂ oxide", "family": "amorphous high-κ oxides", "design": {"base": "Al", "second": "Hf", "second_percent": 42, "third": null, "third_percent": 0, "fourth": null, "fourth_percent": 0, "nitrogen": 0}, "nominal_atomic_percent": {"Al": 21.4, "Hf": 15.5, "O": 63.1}, "method": "One cell of this glass, which learned potentials quenched from the melt and DFT then relaxed. One cell's values scatter about the glass's. Springs kept the hot anions from pairing. So fast a quench leaves more disorder than a real glass has, and the composition may really crystallise or unmix. VASP then calculated the cells in r²SCAN+rVV10 at one k-point, without spin. A cell counts as relaxed if no force is over 0.15 eV/Å. A learned potential proposes how the ions follow a strain or a field, and directions in which it slides are pinned. That can leave one cell's modulus a fifth too high. The moduli are Voigt's averages, an upper bound. Neighbours are counted within 1.32 times the cation's usual distance to its three nearest anions, and their means are over the cations. The mean bond length averages each kind of bond's median. The formation energy is from the elements' crystals and molecules, whose runs had their own cutoff and k-meshes, with no correction. The electrons' responses are plain r²SCAN's. The spectrum is of independent electrons on a finer mesh, with the empty bands raised by HSE06's shift. Tauc's line is fitted where α is 30,000 to 200,000 per cm, and no gap is given where it ends well below the cells' lowest transitions. The index is at 633 nm, from ε∞ in a finite field, with that spectrum's dispersion.", "check_against_measurements": {"summary": "Against measurements on dense films and bulk glasses of oxides and oxynitrides, this method's mean error, and its root-mean-square error in a change, were: density 1% low and 5% (45 cases); Young's modulus 18% low and 21% (29 cases); index 1% high and 3% (34 cases); dielectric constant κ 3% low and 37% (76 cases); Tauc gap 13% low and 23% (31 cases, and 1 with no value). Over amorphous materials of all sorts, they were 1% high and 2% for 50 bond lengths, and 1% high and 13% for 53 coordination numbers. No formation energy or thermal conductivity was compared.", "properties": {"density": {"bar": "met", "least_change_taken_as_resolved": "12%"}, "Young's modulus": {"bar": "missed, with an error in a change of 21% (23% among films), against a bar of 11% and 64% for predicting no change", "least_change_taken_as_resolved": "26%"}, "refractive index": {"bar": "missed, with an error in a change of 4.1% among films, against a bar of 3.5% and 19% for predicting no change", "least_change_taken_as_resolved": "7%"}, "dielectric constant κ": {"bar": "missed, with an error in a change of 37% (45% among films), against a bar of 15% and 90% for predicting no change", "least_change_taken_as_resolved": "57%"}, "Tauc gap": {"bar": "missed, with an error in a change of 23%, against a bar of 9% and 39% for predicting no change", "least_change_taken_as_resolved": "26%"}, "mean bond length": {"bar": "missed, with an error in a change of 2.7% among films, against a bar of 2% and 22% for predicting no change", "least_change_taken_as_resolved": "4%"}, "mean coordination number": {"bar": "missed, with an error in a change of 13% (15% among films), against a bar of 10% and 69% for predicting no change", "least_change_taken_as_resolved": "17%"}}}, "atoms_in_the_cell": {"Al": 22, "Hf": 16, "O": 65}, "density_g_per_cm3": 6.31, "youngs_modulus_gpa": 165.81, "mean_coordination": 5.211, "mean_bond_length_angstrom": 1.945, "formation_energy_ev_per_atom": -3.456, "static_dielectric_constant": 12.606, "refractive_index": 1.882, "tauc_gap_ev": 5.727, "bulk_modulus_gpa": 132.624, "shear_modulus_gpa": 64.186, "electronic_dielectric_constant": 3.461, "hse06_gap_between_levels_at_gamma_ev": 5.347, "failures": [], "structure_from_the_learned_potential": {"cubic_cell_side_angstrom": 10.589, "positions_angstrom": {"Al": [[9.217, 4.735, 1.705], [5.355, 3.745, 6.309], [8.362, 8.013, 9.519], [3.514, 10.417, 1.42], [3.698, 6.446, 8.667], [9.66, 3.228, 4.181], [4.542, 6.327, 5.717], [5.089, 3.726, 3.182], [5.656, 1.536, 1.221], [9.706, 10.117, 5.704], [0.779, 10.185, 3.115], [3.283, 8.993, 7.257], [6.409, 9.766, 8.234], [9.973, 7.915, 1.696], [2.008, 8.995, 9.932], [1.622, 4.138, 8.293], [10.527, 8.416, 7.808], [3.874, 7.204, 0.826], [6.893, 2.037, 9.528], [10.578, 7.38, 4.606], [9.269, 0.528, 8.649], [7.331, 6.54, 7.08]], "Hf": [[8.53, 3.56, 7.405], [2.132, 2.188, 2.792], [6.455, 5.371, 10.371], [0.205, 2.504, 10.494], [0.881, 1.75, 6.116], [6.67, 8.903, 1.272], [3.665, 1.329, 8.872], [0.825, 6.226, 10.196], [6.761, 8.836, 4.948], [3.204, 8.436, 3.976], [2.126, 4.704, 4.878], [8.959, 0.824, 1.731], [3.468, 3.989, 0.502], [7.5, 6.125, 3.52], [6.945, 1.552, 4.495], [4.026, 1.033, 5.83]], "O": [[7.356, 1.477, 0.525], [4.985, 7.931, 4.964], [0.796, 3.326, 3.956], [6.694, 7.91, 3.046], [1.638, 3.351, 1.127], [3.385, 7.833, 9.807], [2.735, 10.534, 10.357], [3.29, 3.939, 3.136], [0.491, 1.251, 2.067], [7.657, 7.013, 5.313], [7.399, 0.77, 8.361], [8.71, 5.396, 7.083], [5.578, 0.053, 4.915], [6.114, 2.266, 2.773], [2.555, 2.981, 9.329], [9.883, 0.649, 10.369], [3.752, 1.799, 1.508], [5.26, 4.181, 1.301], [3.899, 7.334, 7.19], [4.697, 2.297, 7.361], [8.715, 1.914, 3.489], [7.46, 10.331, 2.513], [10.115, 7.109, 8.94], [2.106, 5.777, 8.545], [10.311, 6.016, 1.228], [8.065, 10.425, 5.281], [0.321, 4.341, 9.508], [3.12, 6.506, 4.435], [5.188, 1.989, 10.03], [5.234, 10.377, 1.161], [8.521, 8.09, 0.685], [7.341, 6.61, 8.984], [7.655, 5.447, 1.401], [9.708, 2.342, 8.613], [3.597, 8.522, 1.946], [2.72, 5.847, 0.798], [8.946, 4.623, 3.458], [7.069, 2.948, 6.112], [9.177, 9.301, 8.564], [3.785, 4.687, 6.064], [10.171, 8.422, 6.051], [5.867, 5.093, 3.982], [1.654, 8.906, 8.172], [2.528, 1.814, 4.841], [4.556, 5.171, 9.536], [9.397, 3.135, 1.059], [6.825, 9.104, 9.783], [9.66, 2.763, 5.87], [4.591, 10.14, 7.94], [0.651, 5.915, 5.167], [2.395, 1.007, 7.333], [0.907, 8.185, 0.434], [10.281, 0.357, 7.135], [0.274, 0.33, 4.662], [2.541, 10.557, 2.908], [9.403, 7.298, 3.307], [1.442, 3.641, 6.673], [5.904, 5.517, 6.731], [7.227, 3.714, 9.125], [6.811, 8.514, 7.048], [1.18, 8.465, 3.782], [10.009, 9.639, 2.184], [5.029, 2.635, 4.858], [3.085, 9.659, 5.647], [5.603, 7.063, 0.7]]}}, "structure_relaxed_by_dft": {"cubic_cell_side_angstrom": 10.571, "positions_angstrom": {"Al": [[9.199, 4.708, 1.69], [5.35, 3.752, 6.311], [8.35, 7.999, 9.498], [3.509, 10.403, 1.419], [3.693, 6.422, 8.637], [9.649, 3.227, 4.182], [4.537, 6.324, 5.691], [5.087, 3.716, 3.185], [5.642, 1.538, 1.223], [9.696, 10.103, 5.692], [0.778, 10.162, 3.109], [3.271, 8.986, 7.24], [6.403, 9.753, 8.198], [9.959, 7.899, 1.688], [1.999, 8.982, 9.918], [1.595, 4.128, 8.285], [10.506, 8.409, 7.79], [3.856, 7.189, 0.827], [6.883, 2.033, 9.517], [10.549, 7.359, 4.596], [9.262, 0.524, 8.633], [7.318, 6.557, 7.056]], "Hf": [[8.532, 3.572, 7.398], [2.123, 2.175, 2.794], [6.441, 5.358, 10.349], [0.221, 2.489, 10.471], [0.888, 1.74, 6.117], [6.654, 8.88, 1.254], [3.653, 1.327, 8.869], [0.836, 6.218, 10.187], [6.764, 8.835, 4.887], [3.201, 8.435, 3.97], [2.126, 4.693, 4.863], [8.94, 0.823, 1.744], [3.463, 3.965, 0.515], [7.487, 6.104, 3.505], [6.941, 1.554, 4.496], [4.03, 1.04, 5.829]], "O": [[7.337, 1.445, 0.527], [4.98, 7.935, 4.945], [0.794, 3.325, 3.937], [6.667, 7.874, 3.016], [1.632, 3.339, 1.137], [3.358, 7.803, 9.789], [2.733, 10.517, 10.338], [3.293, 3.925, 3.121], [0.49, 1.234, 2.067], [7.651, 7.005, 5.287], [7.388, 0.775, 8.347], [8.702, 5.411, 7.076], [5.569, 0.055, 4.907], [6.104, 2.253, 2.773], [2.521, 2.962, 9.326], [9.864, 0.641, 10.351], [3.746, 1.793, 1.502], [5.267, 4.163, 1.308], [3.879, 7.328, 7.167], [4.693, 2.303, 7.36], [8.705, 1.914, 3.492], [7.438, 10.295, 2.553], [10.1, 7.112, 8.939], [2.098, 5.759, 8.535], [10.291, 5.995, 1.226], [8.055, 10.428, 5.291], [0.302, 4.339, 9.51], [3.112, 6.5, 4.421], [5.178, 2.012, 10.018], [5.228, 10.363, 1.166], [8.506, 8.087, 0.679], [7.328, 6.601, 8.97], [7.647, 5.444, 1.387], [9.734, 2.331, 8.578], [3.584, 8.52, 1.934], [2.712, 5.832, 0.805], [8.925, 4.604, 3.445], [7.063, 2.961, 6.115], [9.147, 9.288, 8.539], [3.78, 4.684, 6.053], [10.15, 8.406, 6.034], [5.846, 5.09, 3.992], [1.649, 8.896, 8.158], [2.53, 1.831, 4.84], [4.543, 5.149, 9.519], [9.38, 3.104, 1.061], [6.797, 9.087, 9.752], [9.648, 2.754, 5.865], [4.585, 10.133, 7.913], [0.637, 5.889, 5.151], [2.4, 1.0, 7.329], [0.906, 8.176, 0.453], [10.284, 0.337, 7.13], [0.283, 0.334, 4.652], [2.544, 10.541, 2.913], [9.381, 7.281, 3.292], [1.446, 3.629, 6.663], [5.892, 5.525, 6.724], [7.235, 3.709, 9.121], [6.804, 8.499, 7.012], [1.174, 8.443, 3.776], [9.98, 9.618, 2.193], [5.03, 2.636, 4.856], [3.075, 9.658, 5.633], [5.584, 7.052, 0.69]]}}, "run_times": ["melt and quench on the learned potential PET-MAD-S 1.6 (with VASP's single points, to correct its pressure), 6 runs (100 to 103 atoms): 4,979 to 7,519 s each on 4 vCPUs (AMD EPYC, Intel Xeon).", "r²SCAN+rVV10 relaxation in VASP, 6 runs (100 to 103 atoms): 258 to 501 s each on 16 vCPUs (AMD EPYC, Intel Xeon).", "r²SCAN response to a field in VASP, 4 runs (103 atoms): 669 to 1,270 s each on 16 vCPUs (AMD EPYC, Intel Xeon).", "r²SCAN+rVV10 force constants in VASP, 4 runs (103 atoms): 448 to 1,754 s each on 16 vCPUs (AMD EPYC, Intel Xeon).", "r²SCAN+rVV10 elastic constants in VASP, 6 runs (100 to 103 atoms): 654 to 1,549 s each on 16 vCPUs (AMD EPYC, Intel Xeon).", "HSE06 levels in VASP, 4 runs (103 atoms): 117 to 196 s each on 16 vCPUs (AMD EPYC, Intel Xeon).", "r²SCAN optical spectrum in VASP, 4 runs (103 atoms): 422 to 688 s each on 16 vCPUs (AMD EPYC, Intel Xeon)."]}